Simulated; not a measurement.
{"formula": "RbPuMo2O8", "space_group": "P-3m1", "property": "relaxed structure and formation energy", "method": {"name": "r²SCAN", "program": "dft", "known_error": "On compounds of Pa to Cm in our tests, with or without rVV10, it missed over 50 measured formation enthalpies by 0.07 to 0.08 eV per atom and 147 volumes by 2.2% on average."}, "notes": ["A learned potential took the relaxation's first steps, and DFT finished it. No distortion of lower symmetry was looked for, except any that an order of spins or orbitals brings, so the crystal may be unstable against one.", "The values with spin–orbit coupling rest on a further run, with no atom moved and the spins started along c. All the others leave it out. With Pa to Cm we haven't tested the coupling's effect on the formation energy against measurement, and it can differ much between functionals and between programs.", "The hull is built from a list of measured and predicted phases of these elements, in the same method. Most of those were relaxed by a learned potential and then loosely by DFT, which in a few left the potential's cell as it was.", "In our tests the cohesive energies of 22 transition metals missed by 0.4 eV per atom on average, and a compound carries its elements' errors in proportion.", "In our tests the cohesive energies of Th to Cm missed by up to 1 eV per atom.", "The density takes Pu's mass number as 244.", "A label such as O1 counts that element's sites, in the structure's order.", "The formation energy is relative to bcc Rb, distorted δ-Pu (not its usual form, antiferromagnetic in r²SCAN, unlike the real metal), bcc Mo and O₂ molecules.", "Our list of phases has no other structure of this formula, so none was compared.", "A partly filled 5f shell has several states in r²SCAN, and a calculation can end in one that is up to 0.1 eV per atom above the lowest, with another gap and another ranking of the magnetic orders.", "The moments on plutonium are the spins alone, without the orbital moment, which opposes the spin and is usually as large or larger. The real moments on plutonium, and their order, may be quite different, or they may vanish. With five 5f electrons plutonium's real moment is about 1 μB at most, and with six it is zero, so a larger spin here doesn't mean a larger real moment.", "Plutonium has no stable isotope, so this crystal is radioactive.", "Its two gaps alone don't show whether spin–orbit coupling has inverted the bands.", "With spin–orbit coupling a gap in r²SCAN is usually too narrow, unless the bands are inverted, so it needn't be nearer the real one than the gap without.", "r²SCAN can choose the wrong magnetic order, or give one to a crystal that really has none."], "caution": "Some of these results are doubtful; see the notes after them.", "values": {"formation_energy_eV_per_atom": -2.512, "energy_above_hull_meV_per_atom": 31, "cohesive_energy_eV_per_atom": 5.68, "band_gap_eV": 0.78, "gap_is_direct": true, "least_direct_gap_eV": 0.78, "density_g_per_cm3": 4.41, "volume_Å3_per_atom": 20.4, "magnetic_order": "ferromagnetic", "kind_of_order_is_decided_in_this_method": false, "net_moment_μB_per_formula_unit": 5.0, "formation_energy_with_spin_orbit_eV_per_atom": -2.499, "band_gap_with_spin_orbit_eV": 0.27, "dimensions_of_bonding": 3, "is_polar": false, "nearest_neighbours_Å": {"Mo–O": 1.72, "Pu–O": 2.32, "Rb–O": 3.02}, "neighbours": {"Rb": "12 O (6 at 3.02 and 6 at 3.46 Å)", "Pu": "6 O at 2.32 Å [PuO₆ octahedron, angles 82 to 98°]", "Mo": "4 O (1 at 1.72 and 3 at 1.79 Å) [MoO₄ tetrahedron]", "O1": "1 Mo at 1.72 Å and 3 Rb at 3.46 Å", "O2": "1 Mo at 1.79 Å, 1 Pu at 2.32 Å and 1 Rb at 3.02 Å"}, "shortest_distances_of_other_pairs_Å": {"Rb–Mo": 3.92, "Rb–Pu": 3.95}, "lowest_mixture_of_other_formulas": [{"formula": "RbMo2O6", "space_group": "P2/c", "share_of_atoms": 0.75, "formation_energy_eV_per_atom": -2.198, "structure_is_from": "our own calculations"}, {"formula": "PuO2", "space_group": "Fm-3m", "share_of_atoms": 0.25, "formation_energy_eV_per_atom": -3.581, "structure_is_from": "the Materials Project"}], "energy_above_that_mixture_meV_per_atom": 31}, "structure": {"cell": {"a": 5.98, "c": 7.904}, "sites": [["Rb", "1a", 0, 0, 0], ["Pu", "1b", 0, 0, 0.5], ["Mo", "2d", "1/3", "2/3", 0.2348], ["O", "2d", "1/3", "2/3", 0.017], ["O", "6i", 0.1706, 0.8294, 0.3093]], "relaxed_in": "r²SCAN", "before_relaxation": {"source": "a calculated one from the Alexandria database", "space_group": "P-3m1", "cell": {"a": 6.093, "c": 8.005}, "sites": [["Rb", "1a", 0, 0, 0], ["Pu", "1b", 0, 0, 0.5], ["Mo", "2d", "1/3", "2/3", 0.2479], ["O", "2d", "1/3", "2/3", 0.0291], ["O", "6i", 0.1698, 0.8302, 0.3213]]}}, "notes_on_the_results": {"notes": ["Through its 6 O, Pu shares corners with 6 Mo. Through its 4 O, Mo shares corners with 3 Pu. That count leaves out Rb.", "The magnetic order is undecided, since the lowest states are too close to rank with confidence.", "The band gap is direct, at A. Both edges of the gap belong to the majority spin. The valence bands are as high at K, to within 0.01 eV. r²SCAN puts the filled 5f levels of plutonium too high and the empty ones too low, so the real gap may be much wider than r²SCAN's, as it was by 1.5 to 2 eV in our tests of three dioxides."]}, "run_times": {"relaxation_and_ground_state": ["The learned potential PET-OMat, first guess at the structure, which DFT may not use (12 atoms): 7 s on 4 vCPUs (Intel Xeon).", "r²SCAN single point, 3 runs (12 atoms, spin-polarised): from 34 s (100 k-points, light settings) to 48 s (144 k-points, light settings) on 4 vCPUs (Intel Xeon), summing to 2.0 min.", "r²SCAN single point, 6 runs (spin-polarised): from 9 s (12 atoms, 240 k-points) to 27 s (24 atoms, 72 k-points, light settings) on 16 vCPUs, summing to 99 s.", "r²SCAN relaxation (12 atoms, 100 k-points, spin-polarised, 6 steps): 36 s on 16 vCPUs (Intel Xeon).", "r²SCAN single point with band energies, 2 runs (12 atoms, 288 k-points, spin-polarised): 29 s (bands at 16 k-points) and 48 s (bands at 75 k-points) on 16 vCPUs (Intel Xeon).", "r²SCAN single point with band energies (12 atoms, 72 k-points, bands at 15 k-points, spin-polarised): 88 s on 4 vCPUs (Intel Xeon).", "r²SCAN+SOC single point with band energies, 2 runs (12 atoms, 72 k-points): 78 s (with a search for the band edges over many further k-points) and 84 s (bands at 15 k-points) on 16 vCPUs (Intel Xeon).", "Together these used 1.9 vCPU-hours."]}}